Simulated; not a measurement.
{"material": "Nb₃Pt on 3C-SiC(110)", "family": "contacts to silicon carbide", "design": {"semiconductor": "3C-SiC", "face": "(110)", "contact": "Nb3Pt"}, "name": "Nb₃Pt on 3C-SiC(110)", "semiconductor": "3C-SiC", "semiconductor_face": "(110)", "contact": "Nb3Pt", "contact_structure": "relaxed from COD 1538015", "contact_space_group": "Pm-3n", "spin": "none, so any magnetic order is left out", "terminating_element": null, "segregated_element": null, "method": "Periodic cells of alternating semiconductor and contact, each with two interfaces and its own orientation of the contact, which takes the strain. The learned potential PET-MAD chose each cell's endings and arrangement. Our DFT code then relaxed all but the semiconductor's middle in r²SCAN (PAW, 480 eV). A barrier joins r²SCAN's Fermi level to the bulk's HSE06 band edges through the electrostatic potential in that middle, with spin–orbit coupling in the valence edge. It and the interface energy are means of the cell's two interfaces. The interface energy is against the bulk semiconductor and the strained contact, whose strain energy is the learned potential's, at the chemical potentials given, which are in the middle of any range that is left free, and against the pure element for any added atoms. That with no reservoir has each cell at the potentials that favour it least, of those that the two crystals allow. A relaxation has settled once its forces are under 0.12 eV/Å and the next step promises under 0.03 eV, or once they are under 0.35 eV/Å and two steps have gained under 0.03 eV.", "check_against_measurements": {"summary": "This method failed its comparison with measurements on such contacts. Against 8 published barriers of cleanly laid or reacted contacts on bare 6H-SiC, it was 0.39 eV off (root mean square), and 0.18 eV too high on average. Seven more, on oxygen-covered 3C-SiC, were 0.71 eV too low. Over all 15, the difference between two contacts was 0.51 eV off, which is worse than the 0.41 eV of predicting none, and had the right sign in only 12 of 23 pairs that differ by 0.2 eV or more. Most compounds, and interface energies, are unchecked. The calculated gaps are 0.11 to 0.14 eV under the measured ones in Hara's thesis (Kyoto University). So these values are this method's, and aren't known to be a real contact's.", "properties": {}}, "notes": ["with one cell, the barrier is that of the arrangement found, and another search could give a different one", "every interface is clean and at 0 K; the search lets the outer 3 to 4 Å of each crystal mix, which for a reactive metal can take up most or all of the contact, as that may be only 11 Å thick", "the search is short and can miss the lowest arrangement, and the barriers have no image lowering or band bending", "the k-mesh is shifted to leave out the zone's centre, so states at a band's very edge aren't sampled; a negative barrier means that the Fermi level lies in the band, and its size is rough", "VASP supplied the band edges' small steps from the k-mesh to the true extrema, and the spin–orbit shift"], "electron_barrier_eV": 0.59, "hole_barrier_eV": 1.63, "hse06_band_gap_eV": 2.22, "interface_energy_J_per_m2": 1.9, "interface_energy_with_no_reservoir_J_per_m2": 1.97, "values_are": "means over the cells", "cells_without_a_result": 0, "barrier_standard_error_eV": 0.27, "barrier_standard_error_is": "from the 0.27 eV by which such a contact's cells usually scatter", "chemical_potentials_against_the_elements_eV": {"Si": -0.36, "C": -0.36, "Nb": -0.3, "Pt": -0.91}, "cells": [{"contact_face": "(110)", "contact_strains_percent": [3.1, 3.1], "area_angstrom2": 40.2, "formula": "C41Nb24Pt8Si42", "electron_barrier_eV": 0.59, "hole_barrier_eV": 1.63, "interface_energy_J_per_m2": 1.9, "rough_electron_barriers_at_the_semiconductors_upper_and_lower_faces_from_the_field_in_its_middle_eV": [0.34, 0.85], "k_mesh": [6, 4, 1], "largest_force_eV_per_angstrom": 0.096, "relaxation_settled": true, "thickest_mixed_layer_angstrom": 0.0, "contact_atoms": 32, "contact_atoms_over_3.6_angstrom_from_the_semiconductors": 20, "structure_from_the_learned_potential": {"lattice_angstrom": [[3.079, 4.354, 0.0], [-6.157, 4.354, 0.0], [-0.947, 3.569, 35.77]], "species": ["Nb", "Nb", "Nb", "Nb", "Nb", "Nb", "Pt", "Pt", "Si", "C", "C", "Si", "Si", "Si", "C", "Si", "Si", "C", "C", "C", "Si", "Si", "C", "Si", "C", "Si", "C", "Si", "C", "Si", "C", "Si", "C", "Si", "C", "Si", "C", "Si", "C", "Si", "C", "Si", "C", "Si", "C", "Si", "C", "Si", "C", "Si", "C", "Si", "C", "Si", "C", "Si", "C", "Si", "C", "Si", "C", "Si", "C", "Si", "C", "Si", "C", "Si", "C", "Si", "Si", "Si", "C", "C", "C", "Si", "C", "C", "C", "Si", "Si", "C", "Si", "Si", "Si", "C", "C", "Si", "C", "Si", "C", "Nb", "Nb", "Nb", "Nb", "Nb", "Nb", "Pt", "Pt", "Nb", "Nb", "Nb", "Nb", "Nb", "Nb", "Pt", "Pt", "Nb", "Nb", "Nb", "Nb", "Nb", "Nb", "Pt", "Pt"], "cartesian_positions_angstrom": [[0.845, 5.833, -12.856], [-2.159, 4.694, -12.717], [-5.236, 5.271, -12.128], [-3.633, 7.356, -12.032], [-0.72, 6.776, -10.917], [-0.537, 3.692, -10.698], [1.647, 5.243, -10.469], [-3.238, 5.026, -10.03], [-5.579, 4.153, -9.843], [0.018, 3.246, -8.554], [-3.113, 3.24, -8.552], [-4.543, 6.57, -8.49], [-1.539, 2.189, -8.479], [-1.628, 6.439, -8.439], [-3.02, 7.654, -8.287], [0.016, 4.316, -6.995], [-3.11, 4.327, -6.98], [-4.604, 5.475, -6.924], [-1.552, 1.092, -6.929], [-1.534, 5.372, -6.924], [0.014, 0.06, -6.85], [-1.538, 6.511, -5.394], [-3.091, 3.261, -5.409], [-4.608, 6.545, -5.381], [-3.067, 7.624, -5.363], [-1.549, 2.186, -5.392], [0.003, 3.265, -5.404], [-3.079, 4.354, -3.848], [-1.539, 5.442, -3.848], [-6.157, 4.354, -3.848], [-4.618, 5.442, -3.848], [0.0, 4.354, -3.848], [-1.539, 1.088, -3.848], [-1.539, 6.531, -2.309], [-3.079, 3.265, -2.309], [-4.618, 6.531, -2.309], [-3.079, 7.619, -2.309], [-1.539, 2.177, -2.309], [0.0, 3.265, -2.309], [-3.079, 4.354, -0.77], [-1.539, 5.442, -0.77], [-6.157, 4.354, -0.77], [-4.618, 5.442, -0.77], [0.0, 4.354, -0.77], [-1.539, 1.088, -0.77], [-1.539, 6.531, 0.77], [-3.079, 3.265, 0.77], [-4.618, 6.531, 0.77], [-3.079, 7.619, 0.77], [-1.539, 2.177, 0.77], [0.0, 3.265, 0.77], [-3.079, 4.354, 2.309], [-1.539, 5.442, 2.309], [-6.157, 4.354, 2.309], [-4.618, 5.442, 2.309], [0.0, 4.354, 2.309], [-1.539, 1.088, 2.309], [-1.539, 6.531, 3.848], [-3.079, 3.265, 3.848], [-4.618, 6.531, 3.848], [-3.079, 7.619, 3.848], [-1.539, 2.177, 3.848], [0.0, 3.265, 3.848], [-3.079, 4.353, 5.392], [-1.538, 5.439, 5.392], [-6.157, 4.354, 5.379], [-4.618, 5.441, 5.387], [-0.0, 4.348, 5.397], [-1.541, 1.087, 5.39], [1.542, 2.179, 6.919], [-1.543, 2.173, 6.927], [-1.539, 6.524, 6.928], [-3.075, 7.617, 6.916], [-0.003, 3.262, 6.946], [-3.079, 3.261, 6.946], [-0.0, 0.019, 8.426], [-4.603, 5.427, 8.454], [1.524, 5.424, 8.464], [-1.54, 5.434, 8.482], [-3.081, 4.339, 8.492], [-0.003, 4.328, 8.526], [-3.087, 7.659, 9.947], [-4.582, 6.532, 9.97], [-1.528, 2.167, 9.972], [-1.586, 6.564, 9.983], [0.012, 3.204, 10.009], [-3.04, 3.276, 10.086], [3.012, 4.331, 11.528], [-4.538, 5.561, 11.591], [-2.716, 4.544, 11.611], [-1.431, 1.251, 11.624], [0.035, 2.811, 12.195], [-0.355, 6.216, 12.202], [-3.193, 6.685, 13.356], [-4.628, 4.438, 13.512], [1.504, 5.016, 13.859], [-1.628, 3.988, 13.992], [-0.77, 6.559, 15.009], [0.663, 2.355, 15.023], [-3.066, 5.027, 15.919], [-3.171, 8.286, 15.905], [-0.03, 4.462, 16.75], [-1.596, 2.289, 16.697], [-4.677, 6.104, 17.648], [-1.577, 7.193, 17.65], [-2.343, 4.45, 18.534], [2.251, 4.483, 18.539], [-0.046, 2.826, 19.403], [-0.058, 6.104, 19.426], [-3.11, 6.643, 20.278], [-4.659, 4.47, 20.282], [-1.616, 3.92, 21.174], [1.53, 4.987, 21.203], [0.766, 2.266, 22.053], [-0.858, 6.696, 22.148]]}, "structure_relaxed_in_r2scan": {"lattice_angstrom": [[3.079, 4.354, 0.0], [-6.157, 4.354, 0.0], [-0.971, 3.586, 35.784]], "species": ["Nb", "Nb", "Nb", "Nb", "Nb", "Nb", "Pt", "Pt", "Si", "C", "C", "Si", "Si", "Si", "C", "Si", "Si", "C", "C", "C", "Si", "Si", "C", "Si", "C", "Si", "C", "Si", "C", "Si", "C", "Si", "C", "Si", "C", "Si", "C", "Si", "C", "Si", "C", "Si", "C", "Si", "C", "Si", "C", "Si", "C", "Si", "C", "Si", "C", "Si", "C", "Si", "C", "Si", "C", "Si", "C", "Si", "C", "Si", "C", "Si", "C", "Si", "C", "Si", "Si", "Si", "C", "C", "C", "Si", "C", "C", "C", "Si", "Si", "C", "Si", "Si", "Si", "C", "C", "Si", "C", "Si", "C", "Nb", "Nb", "Nb", "Nb", "Nb", "Nb", "Pt", "Pt", "Nb", "Nb", "Nb", "Nb", "Nb", "Nb", "Pt", "Pt", "Nb", "Nb", "Nb", "Nb", "Nb", "Nb", "Pt", "Pt"], "cartesian_positions_angstrom": [[0.863, 5.811, -12.875], [-2.136, 4.708, -12.679], [-5.233, 5.233, -12.103], [-3.621, 7.33, -12.017], [-0.705, 6.744, -10.896], [-0.512, 3.647, -10.736], [1.629, 5.212, -10.468], [-3.242, 5.006, -10.029], [-5.557, 4.144, -9.831], [0.022, 3.244, -8.545], [-3.119, 3.225, -8.518], [-4.54, 6.56, -8.494], [-1.543, 2.199, -8.486], [-1.632, 6.446, -8.434], [-3.036, 7.663, -8.293], [0.013, 4.324, -6.992], [-3.11, 4.322, -6.967], [-4.602, 5.473, -6.914], [-1.55, 1.095, -6.938], [-1.542, 5.375, -6.921], [0.011, 0.063, -6.851], [-1.54, 6.514, -5.393], [-3.092, 3.258, -5.399], [-4.611, 6.548, -5.38], [-3.07, 7.626, -5.362], [-1.547, 2.188, -5.396], [0.002, 3.268, -5.404], [-3.079, 4.354, -3.848], [-1.539, 5.442, -3.848], [-6.157, 4.354, -3.848], [-4.618, 5.442, -3.848], [0.0, 4.354, -3.848], [-1.539, 1.088, -3.848], [-1.539, 6.531, -2.309], [-3.079, 3.265, -2.309], [-4.618, 6.531, -2.309], [-3.079, 7.619, -2.309], [-1.539, 2.177, -2.309], [0.0, 3.265, -2.309], [-3.079, 4.354, -0.77], [-1.539, 5.442, -0.77], [-6.157, 4.354, -0.77], [-4.618, 5.442, -0.77], [0.0, 4.354, -0.77], [-1.539, 1.088, -0.77], [-1.539, 6.531, 0.77], [-3.079, 3.265, 0.77], [-4.618, 6.531, 0.77], [-3.079, 7.619, 0.77], [-1.539, 2.177, 0.77], [0.0, 3.265, 0.77], [-3.079, 4.354, 2.309], [-1.539, 5.442, 2.309], [-6.157, 4.354, 2.309], [-4.618, 5.442, 2.309], [0.0, 4.354, 2.309], [-1.539, 1.088, 2.309], [-1.539, 6.531, 3.848], [-3.079, 3.265, 3.848], [-4.618, 6.531, 3.848], [-3.079, 7.619, 3.848], [-1.539, 2.177, 3.848], [0.0, 3.265, 3.848], [-3.078, 4.354, 5.391], [-1.537, 5.439, 5.391], [-6.154, 4.355, 5.376], [-4.616, 5.443, 5.386], [0.002, 4.348, 5.396], [-1.539, 1.087, 5.391], [1.545, 2.182, 6.918], [-1.539, 2.176, 6.929], [-1.536, 6.527, 6.925], [-3.073, 7.621, 6.909], [-0.0, 3.265, 6.948], [-3.074, 3.261, 6.944], [0.004, 0.023, 8.421], [-4.595, 5.428, 8.446], [1.526, 5.431, 8.467], [-1.533, 5.44, 8.479], [-3.073, 4.347, 8.484], [0.001, 4.33, 8.529], [-3.085, 7.66, 9.931], [-4.584, 6.533, 9.963], [-1.515, 2.17, 9.983], [-1.579, 6.574, 9.98], [0.022, 3.196, 10.003], [-3.038, 3.293, 10.093], [3.026, 4.3, 11.528], [-4.523, 5.558, 11.581], [-2.726, 4.532, 11.609], [-1.434, 1.206, 11.612], [0.028, 2.764, 12.225], [-0.344, 6.206, 12.198], [-3.21, 6.662, 13.351], [-4.636, 4.42, 13.495], [1.454, 5.006, 13.862], [-1.616, 4.017, 13.964], [-0.8, 6.575, 15.033], [0.653, 2.337, 15.06], [-3.098, 5.028, 15.915], [-3.211, 8.296, 15.882], [-0.058, 4.46, 16.738], [-1.612, 2.289, 16.701], [-4.668, 6.098, 17.679], [-1.603, 7.212, 17.675], [-2.354, 4.468, 18.552], [2.234, 4.47, 18.552], [-0.084, 2.833, 19.41], [-0.037, 6.099, 19.418], [-3.125, 6.643, 20.305], [-4.67, 4.46, 20.296], [-1.606, 3.906, 21.209], [1.537, 5.012, 21.233], [0.789, 2.294, 22.077], [-0.893, 6.693, 22.132]]}}], "notes_on_the_results": {"notes": ["the search could add or remove atoms at the chemical potentials given, as if from a reservoir, and the interface energy includes what that gained; had the two crystals been their only source, with pure elements left over, the same cells would give 1.97 J/m², or less if those elements reacted in turn"]}, "run_times": ["structure search with the learned potential PET-MAD (115 atoms): 503 s on 16 vCPUs (Intel Xeon).", "r²SCAN relaxation in our DFT code (115 atoms): 119 s on 16 vCPUs (AMD EPYC).", "r²SCAN single point in our DFT code (115 atoms): 235 s on 16 vCPUs (AMD EPYC)."]}